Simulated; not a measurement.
{"formula": "Y2Ni3PdAs4", "space_group": "P-4m2", "property": "plasma frequency and Fermi velocity", "method": {"name": "r²SCAN", "program": "The DFT code and BoltzTraP2 26.3.1", "known_error": "In our tests on 28 metals, its plasma frequencies missed the measured ones by 13% in the median and were mostly too high, most of all in the magnets Fe and FeSn, at 1.7 and 2.6 times the measured."}, "notes": ["BoltzTraP2 interpolated the bands from 780 irreducible k-points. The sums over the Fermi surface are at 300 K, without spin–orbit coupling. The plasma frequency is Drude's, unscreened. All electrons are taken to have one mean free path λ, which isn't calculated. Correlations that make electrons heavier are left out."], "structure": {"cell": {"a": 4.202, "c": 9.382}, "sites": [["Y", "2g", 0, 0.5, 0.2544], ["Ni", "1a", 0, 0, 0], ["Ni", "2g", 0, 0.5, 0.6141], ["Pd", "1b", 0.5, 0.5, 0], ["As", "1c", 0.5, 0.5, 0.5], ["As", "1d", 0, 0, 0.5], ["As", "2g", 0, 0.5, 0.8596]], "relaxed_in": "r²SCAN", "starting_structure": "a calculated one from the Alexandria database"}, "values": {"plasma_frequency_eV": 3.9, "rms_fermi_velocity_1e5_m_per_s": 5.41, "resistivity_times_mean_free_path_1e-16_ohm_m2": 18.5, "lowest_plasma_frequency_eV": 3.04, "highest_plasma_frequency_eV": 4.26, "resistivity_times_mean_free_path_along_best_axis_1e-16_ohm_m2": 15.0, "resistivity_times_mean_free_path_along_worst_axis_1e-16_ohm_m2": 34.2}, "ground_state": {"method": "r²SCAN", "program": "dft", "energy_above_hull_meV_per_atom": 58, "magnetic_order": "none"}, "notes_on_the_results": {"notes": ["The plasma frequency is 4.26 eV in the ab plane and 3.04 along c, with a root mean square of 3.90. On their own k-mesh, these sums have 0.33 states per eV and atom at the Fermi level.", "The resistivity times λ is 15.0 × 10⁻¹⁶ Ω m² in the ab plane and 34.2 along c, with a harmonic mean of 18.5."]}, "run_times": {"this_property": ["r²SCAN single point with band energies (10 atoms, 294 k-points, bands at 56 k-points): 28 s on 4 vCPUs (AMD EPYC).", "r²SCAN single point with band energies, 6 runs (10 atoms, 294 k-points): from 12 s (bands at 126 k-points) to 37 s (bands at 780 k-points) on 16 vCPUs (AMD EPYC), summing to 2.4 min.", "BoltzTraP2, band interpolation and Boltzmann transport, 4 runs (10 atoms, 6 bands): from 5 s (56 irreducible k-points) to 13 s (780 irreducible k-points) on 4 vCPUs (AMD EPYC), summing to 32 s.", "Together these used 42 vCPU-minutes."]}}